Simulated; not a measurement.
{"property": "XPS core-level shifts at a defect", "host": "α-quartz SiO₂", "formula": "SiO2", "space_group": "P3_221", "defect": "B on a site of Si next to an interstitial Li", "symbol": "B_Si–Li_i(0)", "charge": 0, "series": ["Core-level shifts of Li in α-quartz SiO₂", "Core-level shifts of B in α-quartz SiO₂", "Core-level shifts of the host's atoms around a guest on a site of Si next to an interstitial Li in α-quartz SiO₂"], "method": "Every value is calculated by DFT, and not measured, in the plane-wave PAW program VASP 6.6.1. The cell has 144 sites, on a lattice from r²SCAN in our DFT code, with one mean-value k-point, a cutoff of 410 eV and the PAW files B_GW, Li_GW, O and Si_GW. The start is the lowest state of this charge in an earlier search of many sites, shapes and spins, in r²SCAN and HSE06. Its relaxation is in the meta-GGA r²SCAN, as a closed shell. That state's bonds, charges and core levels are used to choose at most three atoms, within 5.5 Å of the defect. On that structure, r²SCAN, the screened hybrid HSE06 and the GGA PBEsol give each one's binding energy as the difference of two total energies (ΔSCF), without and with a whole core hole. Its electron leaves the cell, the valence electrons relax, and the atoms and the other core electrons are held. The hole has no spin, and there is no spin–orbit coupling. Such an energy holds a constant of the PAW file, so only its shift is given, from a reference in the same supercell. Our own code aligns each cell with the perfect one by its far atoms' core levels, and takes out the potential of a charged defect's images, as Kumagai and Oba's point charges (Phys. Rev. B 89, 195205) in the crystal's calculated static permittivity. Bader charges are from critic2, with the smooth valence density summed in the whole density's basins, so they can differ from all-electron ones. The warm-ups start from neutral atoms' density, which in a charged cell draws a harmless warning from VASP's mixer (BRMIX).", "definitions": "A positive shift is to a higher binding energy. It's that between two peaks of one sample, with one Fermi level, in the limit of few defects. A defect that moves the Fermi level also moves all the peaks together, which isn't counted. A charged defect's own potential is counted, with no screening by free carriers or by a nearby defect of the other sign. The initial-state part is from the Kohn–Sham core level in the ground state, and the screening part is the rest, which is negative where the electrons screen the hole better than at the reference. The final state is the one that an SCF with a closed shell reached, and there are no satellites, widths or intensities. Few atoms lie beside a dilute defect, so a shift doesn't show that its peak could be seen. A small v is a vacancy.", "lab_check": "This method missed its lab check, whose mark was a mean miss of 25%. On 36 shifts of a host's atom with one or two known bonds changed, r²SCAN's mean miss was 0.63 eV, or 56% of the measured shifts' mean size (59% in HSE06 and 52% in PBEsol). Of the 34 that were measured at 0.3 eV or more, it gave 33 the right sign and 1 almost no shift, but it gave the smaller shift of Si–H in silicon the wrong sign. All are lines of O, C, Si, Ge or As, so no metal's line was checked, and none was measured at a lone defect in a bulk crystal. They are of the same bond at a surface, at an interface or in a film, where its strain, screening and charge differ. Our shift was too large in 13 of the 14 where our defect was charged (mostly O–H), and too small in 15 of the 22 where it was neutral. On 6 shifts between two forms of a guest, mostly in heavily doped or implanted samples, r²SCAN's mean miss was 2.55 eV (89%), with every sign right. Most of that miss is from two shifts in SiO₂ between forms of opposite charge, which it made about 2.5 times too large.", "known_error": "In our tests in r²SCAN, a cell about twice as large moved 35 shifts at 16 charged defects by a mean 0.02 eV (1.5% of their mean size) and at most 0.08, and 12 shifts at 6 neutral ones by a mean 0.04 eV (6%) and at most 0.15, at a deep defect in silicon. A cutoff of 600 eV with harder PAW files for the light elements moved 20 shifts by a mean 0.01 eV (0.7%). Like atoms' core levels in the perfect cells differ by up to 0.04 eV, and mostly by under 0.01, so a shift of under 0.1 eV means little. Searching 61 defects again, with three times the random moves, found a lower state at 7 of their 183 stable charges (4%).", "notes": ["In our test on one pair of gas molecules, the frozen core of this PAW file for B made the B 1s shift 7% larger than all-electron ΔSCF's in PySCF."], "lines": [{"line": "Li 1s", "atom": "Li1", "which": "the defect's own Li", "neighbours_in_r²SCAN": "4 O at 1.87 to 2.05 Å and 1 B at 2.42 Å", "Bader_charge_in_r²SCAN_e": 0.86, "against": "the line of Li_i(+1) in the same crystal", "shift_eV": {"r²SCAN": -1.52, "HSE06": -1.53, "PBEsol": -1.48}, "agreement_between_methods": "The three methods agree on the sign. They span 0.05 eV, or 3% of their mean size.", "parts_in_r²SCAN_eV": {"initial_state": -1.49, "screening": -0.03}, "alignment_and_images_included_in_r²SCAN_eV": -0.8, "reference_sites_in_r²SCAN": [{"neighbours": "4 O at 1.95 to 1.98 Å and 2 Si at 2.55 to 2.60 Å", "Bader_charge_e": 0.87}]}, {"line": "B 1s", "atom": "B2", "which": "the defect's own B", "neighbours_in_r²SCAN": "4 O at 1.44 to 1.52 Å and 1 Li at 2.42 Å", "Bader_charge_in_r²SCAN_e": 2.42, "against": "the line of B_Si(-1) in the same crystal", "shift_eV": {"r²SCAN": 1.36, "HSE06": 1.38, "PBEsol": 1.33}, "agreement_between_methods": "The three methods agree on the sign. They span 0.05 eV, or 4% of their mean size.", "parts_in_r²SCAN_eV": {"initial_state": 1.4, "screening": -0.04}, "alignment_and_images_included_in_r²SCAN_eV": 0.75, "reference_sites_in_r²SCAN": [{"neighbours": "4 O at 1.47 to 1.48 Å", "Bader_charge_e": 2.43}]}, {"line": "O 1s", "atom": "O5", "which": "the O whose bonds the defect changes most, or one of several such, which is on or near a site of its own, 1.5 Å from the nearest part of the defect", "neighbours_in_r²SCAN": "1 B at 1.52 Å, 1 Si at 1.61 Å and 1 Li at 1.87 Å", "Bader_charge_in_r²SCAN_e": -1.61, "against": "the line of O in the perfect crystal", "shift_eV": {"r²SCAN": -0.63, "HSE06": -0.62, "PBEsol": -0.57}, "agreement_between_methods": "The three methods agree on the sign. They span 0.06 eV, or 10% of their mean size.", "parts_in_r²SCAN_eV": {"initial_state": -0.48, "screening": -0.15}, "alignment_and_images_included_in_r²SCAN_eV": -0.05, "reference_sites_in_r²SCAN": [{"neighbours": "2 Si at 1.61 to 1.62 Å", "Bader_charge_e": -1.62}]}], "structure_in_r²SCAN": {"shape": "One Li lies between the sites, with 4 O at 1.87 to 2.05 Å and 1 B at 2.42 Å. One B lies on a 4-fold site of Si, with 4 O at 1.44 to 1.52 Å and 1 Li at 2.42 Å. Those two atoms are 2.42 Å apart.", "largest_force_eV_per_Å": 0.03, "triplet_above_the_closed_shell_at_this_structure_and_k_point_eV": 6.67, "nearest_and_most_shifted_atoms": {"columns": "atom, x, y and z (Å from the defect's middle), Bader charge (e), and initial-state shift (eV; B 1s, Li 1s, O 1s and Si 2p) from its own site in the perfect crystal, or for one of the defect's own atoms from its reference", "rows": ["Li1 0.605 -1.049 0.004 +0.86 -1.49", "B2 -0.605 1.049 -0.004 +2.42 +1.40", "O3 -0.517 2.014 1.057 -1.61 -0.92", "O4 -1.485 1.455 -1.065 -1.61 -0.92", "O5 0.764 0.721 -0.587 -1.61 -0.48", "O6 -1.007 -0.300 0.580 -1.61 -0.48", "O7 1.974 -2.133 1.078 -1.63 +0.78", "O8 0.860 -2.770 -1.082 -1.63 +0.78", "Si9 1.944 -3.364 -0.005 +3.23 +0.60", "Si10 -2.917 1.224 -1.717 +3.23 -0.35", "Si11 0.400 3.137 1.711 +3.23 -0.35", "Si12 1.789 1.212 -1.730 +3.23 -0.14", "Si13 -1.946 -0.942 1.724 +3.23 -0.13", "Si14 2.966 -1.057 1.823 +3.23 +0.29", "Si15 -0.567 -3.093 -1.828 +3.23 +0.29", "O16 2.000 0.055 2.459 -1.62 +0.13", "O17 3.374 -3.582 -0.681 -1.61 +0.38"]}, "references": {"B_Si(-1)": "One B lies on a 4-fold site of Si, with 4 O at 1.47 to 1.48 Å.", "Li_i(+1)": "One Li lies between the sites, with 4 O at 1.95 to 1.98 Å and 2 Si at 2.55 to 2.60 Å."}, "primitive_cell_Å": ["4.9192 0.0000 0.0000", "-2.4596 4.2602 0.0000", "0.0000 0.0000 5.4160"], "supercell_matrix": [[-2, 1, 0], [-2, -3, 0], [2, 1, 2]], "nearest_image_Å": 13}, "run_times": ["r²SCAN relaxation in VASP, with core levels and a triplet's single point, 2 runs (145 atoms): 736 to 1,061 s each on 16 vCPUs (AMD EPYC, Intel Xeon).", "r²SCAN relaxation of the perfect cell in VASP, with core levels and Bader charges (144 atoms): 271 s on 16 vCPUs (Intel Xeon).", "r²SCAN relaxation in VASP, with core levels, a triplet's single point and Bader charges (144 atoms): 1,064 s on 16 vCPUs (AMD EPYC).", "r²SCAN single point in VASP, and its Bader charges in critic2, 4 runs (144 to 145 atoms): 152 to 225 s each on 16 vCPUs (AMD EPYC, Intel Xeon).", "r²SCAN single points without a core hole and with each, in VASP, from a semilocal warm-up, 4 runs (144 to 145 atoms): 248 to 748 s each on 16 vCPUs (AMD EPYC).", "HSE06 single point without a core hole, in VASP, from a semilocal warm-up, 4 runs (144 to 145 atoms): 608 to 777 s each on 16 vCPUs (AMD EPYC).", "HSE06 single point with a core hole, in VASP, from a semilocal warm-up, 6 runs (144 to 145 atoms): 581 to 1,044 s each on 16 vCPUs (AMD EPYC, Intel Xeon).", "PBEsol single points without a core hole and with each, in VASP, from a semilocal warm-up, 4 runs (144 to 145 atoms): 157 to 404 s each on 16 vCPUs (AMD EPYC).", "PBEsol single point without a core hole, in VASP, from a semilocal warm-up (144 atoms): 74 s on 16 vCPUs (Intel Xeon)."]}